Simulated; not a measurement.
{"what": "Modifying a surface, as before an etch: added N, on bare Ag(100)", "coverage": "24 N atoms in the cell, which is 18.1 per nm², or 3/2 for each (1×1) cell of the unreconstructed face", "series": "The coverage changes, through 1, 4, 8, 12, 16 and 24 in the cell.", "method": "Plane-wave PAW DFT in our DFT code, with a smooth cutoff centred on 570 eV, a Γ-centred 3×3 mesh, a dipole correction, and Gaussian smearing of 0.2 eV, extrapolated to zero. Slabs and gases were relaxed in r²SCAN+rVV10. RPBE and rev-vdW-DF2 are single points on the r²SCAN+rVV10 structures and lattice, and of those only rev-vdW-DF2 has dispersion. The cell keeps the untreated lattice, so a modified layer can be strained. Energies have no zero-point, thermal or spin–orbit terms, and none is a barrier. Each slab's energy had a search for lower electronic states, spin-polarised ones included. Each gas is the lowest of a few shapes, in each functional's own lowest spin, which needn't be the measured ground state.", "starting_surface": "Ag₈₀, over 132.9 Å². The slab was cut from the bulk crystal, with 5 atomic layers. The lowest 2 are held at the bulk's places.", "search": "Basin hopping with short anneals, on the learned potentials PET-MAD-XS and PET-MAD-S (1.6), which have no spin, tried 18,812 structures, with the added atoms on the surface, in its bonds and beneath it. From the lowest, 200 more were tried on another learned potential. In at least one round the lowest there didn't count, as part of its layer had come off or stood too high. The lowest structures on like materials, at a lower coverage (repeated at other sites) and with other added elements were also tried here, first on a learned potential. The surface's own atoms could move, but none was added or lost. A structure didn't count if a molecule had come off, if two like added atoms had bonded, if one lay among the held atoms, or if it stood over 6 Å above the starting top. DFT calculated 16 of them and relaxed 7, with PET-MAD-S choosing the optimiser's steps. DFT ranked them without spin, apart from the few that had a search for lower states. The lowest in this cell needn't be the real surface's form, nor one that it can reach.", "known_errors": "This kind's check against measurements passed for structures, and missed for energies and levels. In r²SCAN+rVV10, 25 bond lengths of adatoms on metals, Si and Ge were off by a mean 1.3% (0.03 Å), and the commonest site was right in all 30 layers, though for I on Ni(100) the lowest structure was a rebuilt one, and not the measured overlayer. It overbound H, O, Cl and I on metals by a mean 12% of the bond to the free atom (0.41 eV in 14 cases, against a mark of 8%), and by 28% in the four with a halogen. On those 14, rev-vdW-DF2 erred by 12% and RPBE by 5%. They take the lowest calculated coverage, which can be below the measured one. In r²SCAN+rVV10, eight changes of a work function, ionisation energy or electron affinity were off by a mean 38% (0.51 eV, against a mark of 25%), and 11 of 12 measured signs were right. The largest error was 87% (2.6 eV), for O on diamond, where the search found a rebuilt layer that the real surface needn't have. Against nine measured enthalpies of reactions among main-group gases, the bare electronic energies were off by a mean 2% (0.16 eV) in r²SCAN+rVV10, 8% in RPBE, 5% in rev-vdW-DF2 and 2% in HSE06. Against four of tungsten's fluorides, which also lack spin–orbit coupling, r²SCAN+rVV10 overbound by a mean 7% (0.9 eV). Removal energies haven't been checked against measurements, and aren't etch rates. They can jump by several eV between coverages, with how well the hole heals. Of about 1,600 whose remaining atoms another calculation also reached, a fifth were over 10% lower with the rest in its lowest known form. RPBE's removal energies can be far below the others'. In one test each on Si, TiN and HfO₂, relaxing the slabs in RPBE at its own volume raised them by 1, 5 and 19% (up to 0.65 eV), which closed under a fifth of that difference. A second search, twice as hard and from another seed, ended over 0.05 eV a cell above or below the first in 3 of 78 plain overlayers, and in 33 of 76 rebuilt layers. Those 33 differed by a median 3% of the mean reaction energy (0.04 eV), and four by over 10%. On the same structures and one k-point, VASP differed from our DFT code by a mean 0.7% in both 173 reaction energies (0.01 eV) and 100 removal energies (0.03 eV). Lower structures can still have been missed. A rebuilt layer's shift of levels depends on the structure that its search ended in, which all the methods share. In 76 such layers a second search moved it by a mean 22% (0.24 eV) in r²SCAN+rVV10, and by up to 2 eV, with a change of sign. It moved 78 plain overlayers' shifts by a mean 4%, and seven of those by 0.05 to 0.5 eV.", "doubts": ["Some of these results are doubtful; see the notes after them."], "lowest_structure_in_r²SCAN+rVV10": "Back bonds broken in the cell: 0. Added atoms that lie beneath a neighbour: 8.", "reaction_energies_eV (negative is downhill)": [{"reaction": "1/2 N₂(g) → N(surface)", "mean_from_the_starting_surface": {"r²SCAN+rVV10": 2.46, "RPBE": 3.07, "rev-vdW-DF2": 2.55}, "methods_on_its_sign": "they agree", "mean_from_16_to_24_in_the_cell": {"r²SCAN+rVV10": 2.74, "RPBE": 3.45, "rev-vdW-DF2": 2.83}}, {"reaction": "N(g) → N(surface)", "mean_from_the_starting_surface": {"r²SCAN+rVV10": -2.33, "RPBE": -1.98, "rev-vdW-DF2": -2.61}, "methods_on_its_sign": "they agree"}, {"reaction": "NH₃(g) → N(surface) + 3/2 H₂(g)", "mean_from_the_starting_surface": {"r²SCAN+rVV10": 3.45, "RPBE": 3.88, "rev-vdW-DF2": 3.39}, "methods_on_its_sign": "they agree"}], "taking_off_an_atom": {"about": "The energy to take one atom of the surface into the gas, alone or with ligands from within 5 Å. PET-MAD-S ranked up to 12 unlike atoms that have enough within that reach, mostly with only their own and the nearest others, and DFT relaxed what the easiest of those left behind. That had no further search, so each value is an upper bound on its reaction's energy in this cell. A lone atom was taken from a modified site. Bonds and moves are net changes, since a like atom can drop into the hole. Only these products were tried.", "from_this_surface": [{"leaves_as": "Ag(g)", "its_unpaired_electrons_in_r²SCAN+rVV10": 1, "energy_eV": {"r²SCAN+rVV10": 3.62, "RPBE": 2.45, "rev-vdW-DF2": 3.12}, "methods_on_the_sign": "they agree", "bonds_cut": {"Ag–Ag": 8, "Ag–N": 2}, "atoms_tried": 1, "largest_move_of_the_rest_Å": 0.51}], "from_the_starting_surface": [{"leaves_as": "Ag(g)", "its_unpaired_electrons_in_r²SCAN+rVV10": 1, "energy_eV": {"r²SCAN+rVV10": 3.69, "RPBE": 2.36, "rev-vdW-DF2": 3.23}, "methods_on_the_sign": "they agree", "bonds_cut": {"Ag–Ag": 8}, "atoms_tried": 1, "largest_move_of_the_rest_Å": 0.04}]}, "the_modified_layer": {"about": "All in r²SCAN+rVV10, as means over each group. For the surface's own atoms, two numbers are the values before and after the modification. Bonds are judged by distance. A back bond joins two of the starting surface's atoms, other than H and terminal groups, and counts as broken once it's 25% longer or another atom has gone into it. ICOHP (more negative for a stronger covalent bond, and not a bond energy) and the bond order ICOBI come from our DFT code's own, still provisional projection, and compare only between bonds of the same elements. Bader's charges are left out where their basins are in doubt. Löwdin's depend on the projection, and show only trends.", "added_atoms": [{"atoms": "16 N, bonded to 5 Ag", "height_over_those_Å": 0.59, "Bader_charge_e": -1.04, "Löwdin_charge_e": -1.16, "N–Ag": {"length_Å": 2.104, "range_Å": [2.05, 2.36], "ICOHP_eV": -2.48, "ICOBI": 0.35}}, {"atoms": "8 N, bonded to 5 Ag, with at least one of those over 0.6 Å above it", "height_over_those_Å": -0.43, "Bader_charge_e": -1.06, "Löwdin_charge_e": -1.16, "N–Ag": {"length_Å": 2.089, "range_Å": [2.05, 2.3], "ICOHP_eV": -2.58, "ICOBI": 0.36}}], "lowest_and_highest_added_atom_over_the_starting_top_Å": [-5.77, 1.42], "mean_distance_to_the_nearest_like_added_atom_Å": {"N": 3.46}, "the_surface's_atoms": [{"atoms": "8 Ag, bonded to 1 N of the added atoms", "rise_Å": 0.0, "Bader_charge_e": [-0.02, 0.11], "change_of_Löwdin_charge_e": 0.21, "back_bonds_an_atom": {"before": 8.0, "kept": 8.0}, "kept_back_bonds": {"to": "Ag", "length_Å": [2.883, 2.883], "ICOHP_eV": [-0.65, -0.57], "ICOBI": [0.105, 0.095]}}, {"atoms": "56 Ag, bonded to 2 N of the added atoms", "rise_Å": 0.69, "Bader_charge_e": [0.0, 0.41], "change_of_Löwdin_charge_e": 0.41, "back_bonds_an_atom": {"before": 10.9, "kept": 10.9}, "kept_back_bonds": {"to": "Ag", "length_Å": [2.88, 3.048], "ICOHP_eV": [-0.61, -0.31], "ICOBI": [0.089, 0.043]}}], "broken_back_bonds_in_the_cell": 0}, "levels_eV": {"work_function_before_and_after": {"r²SCAN+rVV10": [4.28, 4.5], "RPBE": [4.05, 4.22], "rev-vdW-DF2": [4.53, 4.71]}, "its_change": {"r²SCAN+rVV10": 0.22, "RPBE": 0.17, "rev-vdW-DF2": 0.18}}, "other_structures": {"others_that_r²SCAN+rVV10_relaxed_to_within_0.01_to_0.2_eV_a_cell": 0, "some_with_other_sites_or_bonds (which needn't be the next lowest)": [{"r²SCAN+rVV10_energy_above_this_one_eV_a_cell": 2.73, "added_atoms": "12 N bonded to 6 Ag, with at least one of those over 0.6 Å above it; 8 N bonded to 5 Ag; 4 N bonded to 5 Ag, with at least one of those over 0.6 Å above it. Broken bonds of the surface's own: 136. New ones: 49."}, {"r²SCAN+rVV10_energy_above_this_one_eV_a_cell": 6.25, "added_atoms": "24 N bonded to 5 Ag. Broken bonds of the surface's own: 0."}]}, "structure": {"about": "Relaxed in r²SCAN+rVV10, in Cartesian Å, and without its 0 deepest atoms.", "cell": [[11.53, 0.0, 0.0], [0.0, 11.53, 0.0], [0.0, 0.0, 28.0]], "added": ["N 5.75 5.78 11.54", "N 11.52 0.01 11.54", "N 11.52 5.78 11.54", "N 5.75 0.01 11.54", "N 8.64 2.89 11.01", "N 2.87 8.66 11.01", "N 2.87 2.89 11.01", "N 8.64 8.66 11.01", "N 5.75 5.78 7.16", "N 11.52 0.01 7.16", "N 11.52 5.78 7.16", "N 5.75 0.01 7.16", "N 8.64 2.89 6.58", "N 2.87 2.89 6.58", "N 8.64 8.66 6.58", "N 2.87 8.66 6.58", "N 10.10 4.33 4.36", "N 4.33 4.33 4.36", "N 7.20 1.43 4.36", "N 1.43 1.43 4.36", "N 7.20 7.20 4.36", "N 10.10 10.10 4.36", "N 4.33 10.10 4.36", "N 1.43 7.20 4.36"], "others": ["Ag 4.31 4.33 11.28", "Ag 10.08 10.10 11.28", "Ag 4.31 10.10 11.28", "Ag 7.20 7.22 11.28", "Ag 10.08 4.33 11.28", "Ag 1.43 1.46 11.28", "Ag 7.20 1.45 11.28", "Ag 1.43 7.22 11.28", "Ag 4.31 7.22 11.26", "Ag 7.20 4.33 11.26", "Ag 10.08 1.45 11.26", "Ag 1.43 10.10 11.26", "Ag 4.31 1.45 11.26", "Ag 10.08 7.22 11.26", "Ag 1.43 4.33 11.26", "Ag 7.20 10.10 11.26", "Ag 5.75 5.78 9.27", "Ag 11.52 0.01 9.27", "Ag 11.52 5.78 9.27", "Ag 5.75 0.01 9.27", "Ag 2.87 5.78 9.07", "Ag 5.75 2.89 9.07", "Ag 8.64 5.78 9.07", "Ag 8.64 0.01 9.07", "Ag 11.52 8.66 9.07", "Ag 11.52 2.89 9.07", "Ag 2.87 0.01 9.07", "Ag 5.75 8.66 9.07", "Ag 8.64 2.89 8.88", "Ag 2.87 8.66 8.88", "Ag 2.87 2.89 8.88", "Ag 8.64 8.66 8.88", "Ag 7.19 1.45 6.92", "Ag 1.43 7.22 6.92", "Ag 4.31 10.10 6.92", "Ag 10.08 4.34 6.92", "Ag 1.43 1.45 6.92", "Ag 4.31 4.34 6.92", "Ag 7.19 7.22 6.92", "Ag 10.08 10.10 6.92", "Ag 4.32 7.21 6.79", "Ag 10.09 1.44 6.79", "Ag 7.18 4.35 6.79", "Ag 1.42 10.11 6.79", "Ag 10.09 7.21 6.79", "Ag 4.32 1.44 6.79", "Ag 1.42 4.35 6.79", "Ag 7.18 10.11 6.79", "Ag 2.88 2.88 4.04", "Ag 2.88 5.77 4.04", "Ag 2.88 8.65 4.04", "Ag 2.88 0.00 4.04", "Ag 5.77 2.88 4.04", "Ag 5.77 5.77 4.04", "Ag 5.77 8.65 4.04", "Ag 5.77 0.00 4.04", "Ag 8.65 2.88 4.04", "Ag 8.65 5.77 4.04", "Ag 8.65 8.65 4.04", "Ag 8.65 0.00 4.04", "Ag 0.00 2.88 4.04", "Ag 0.00 5.77 4.04", "Ag 0.00 8.65 4.04", "Ag 0.00 0.00 4.04", "Ag 1.44 1.44 2.00", "Ag 1.44 4.32 2.00", "Ag 1.44 7.21 2.00", "Ag 1.44 10.09 2.00", "Ag 4.32 1.44 2.00", "Ag 4.32 4.32 2.00", "Ag 4.32 7.21 2.00", "Ag 4.32 10.09 2.00", "Ag 7.21 1.44 2.00", "Ag 7.21 4.32 2.00", "Ag 7.21 7.21 2.00", "Ag 7.21 10.09 2.00", "Ag 10.09 1.44 2.00", "Ag 10.09 4.32 2.00", "Ag 10.09 7.21 2.00", "Ag 10.09 10.09 2.00"]}, "notes_on_the_results": {"doubts": ["An added atom is bonded to a held one, so the slab is thin for this layer.", "In r²SCAN+rVV10 the work function of the slab's held back has moved by +0.50 eV (12%), so the slab is thin for this layer."]}, "run_times": ["r²SCAN+rVV10 relaxation of the starting surface in our DFT code, with other functionals' single points (80 atoms): 1,541 s on 16 vCPUs (AMD EPYC).", "r²SCAN+rVV10 relaxations of a gas in our DFT code, with other functionals' single points, 5 runs (1 to 4 atoms): 29 to 352 s each on 8 vCPUs (AMD EPYC, Intel Xeon).", "relaxations with the treatment undone, on the learned potential PET-MAD-S (1.6): 24 s on 32 vCPUs (Intel Xeon Platinum 8259CL).", "r²SCAN+rVV10 relaxations of the surfaces that products leave behind, in our DFT code, with other functionals' single points, 2 runs (79 to 103 atoms): 731 to 4,301 s each on 32 vCPUs (AMD EPYC, Intel Xeon 6975P-C).", "basin hopping on the learned potentials PET-MAD-XS and PET-MAD-S (1.6), 2 runs (104 atoms): 1,920 to 2,910 s each on 16 vCPUs (AMD EPYC, Intel Xeon).", "random changes to structures, with no calculation: 7 s on 4 vCPUs (AMD EPYC).", "relaxations with a learned potential, and not DFT, 3 runs (104 atoms): 1 to 52 s each on one shared H100.", "r²SCAN+rVV10 relaxations of a coverage's candidates in our DFT code, with other functionals' single points (104 atoms): 10,084 s on 32 vCPUs (AMD EPYC 9755)."]}